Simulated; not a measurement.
{"material": "amorphous SiO₂/largely crystalline HfO₂ with an oxide layer of 50% Ba and 50% Dy", "family": "dipole layers between amorphous silica and largely crystalline hafnia", "design": {"dopant": "Dy", "codopant": "Ba", "share": 50}, "added_cations_1e14_per_cm2": {"Ba": 3.63, "Dy": 3.63}, "method": "Learned potentials made this structure. NEP89 quenched the two films, and PET-MAD relaxed them, and then, with every mass set to 25 u, melted the middle of the stack at 5000 K, held it at 3200 K for 4.5 ps, cooled it to 1400 K in 9 ps and then to 100 K, and relaxed it. r²SCAN in our DFT code at 500 eV (PAW, Γ point, dipole correction) then relaxed it for up to 12 steps, towards 0.12 eV/Å. Atoms tagged 0 stayed where the potentials put them, and those tagged 2 moved as one body. The undoped stacks' and crystalline oxides' values were calculated beforehand in our DFT code, with the same PAW files. A threshold shift is the vacuum step of a blank, which is the same stack with a layer of HfO₂, less this stack's. The learned potential is poor for open 4f shells, so it melted Y in place of Dy, and only the DFT relaxation tells the two apart. There Dy is trivalent, with its 4f electrons held in the core, so their levels are left out of the gap.", "check_against_measurements": "This method missed its check: for six elements, differences between mean shifts were 0.32 V off, where 0.25 was allowed and predicting no change gives 0.44. That supports a large change's direction, and not its size. The other quantities are unchecked. No measured shift was compared for Ba. Measured with Dy alone, in other stacks: about −0.25 V from a 1 nm cap, of which an unknown share reached the interface (Van Elshocht et al., Journal of Vacuum Science and Technology B 27, 209, 2009).", "limits": "There is no silicon channel, gate metal or fixed charge, and the layer was put at the interface by hand. The potentials have no explicit long-range electrostatics. PET-MAD's energies favour large dipoles more than r²SCAN's do, so it probably exaggerates differences between layers. The slab's free faces can set its gap. The melt's height is fixed by an assumed volume for each oxide, which the added thickness mostly repeats.", "note": "This is one small glass. Its step scatters from glass to glass by 0.6 to 1.2 V, depending on the layer, so only the mean of many is a prediction. A state's shares are as our DFT code divides it among the atoms, and another division would give other shares.", "caution": "Some of these results are doubtful; see the notes after them.", "zero_of_the_shifts": "The blank only adds HfO₂ to HfO₂, which should shift nothing, yet its vacuum step lies 0.26 ± 0.05 V from that of the stack with no layer, for an unknown cause. So the zero of these shifts is unsure by about that much, and those from the blank were mostly more negative than the measured ones.", "threshold_shift_of_all_cells_V": {"mean": -0.98, "standard_error": 0.08, "cells": 128, "mean_from_the_stack_with_no_layer": -0.715}, "r2SCAN": {"vacuum_step_hafnia_less_silica_eV": -0.927, "slab_gap_eV": 3.98, "highest_filled_state_shares": {"O": 0.95, "Si": 0.03, "Hf": 0.01, "Dy": 0.0, "Ba": 0.01}, "lowest_empty_state_shares": {"O": 0.44, "Si": 0.0, "Hf": 0.51, "Dy": 0.05, "Ba": 0.01}, "threshold_shift_V": 0.473, "largest_force_left_eV_per_angstrom": 0.071, "dopants": {"Ba": {"effective_coordination_number": 6.3, "oxygen_bond_angstrom": 2.707, "share_of_its_oxygens_on_Si": 0.68, "share_of_its_oxygens_on_Hf": 0.45}, "Dy": {"effective_coordination_number": 5.66, "oxygen_bond_angstrom": 2.266, "share_of_its_oxygens_on_Si": 0.3, "share_of_its_oxygens_on_Hf": 0.75}}, "Si_O_Si_bridges": 43, "oxygens_on_one_Si": 11, "O_O_bonds": 0}, "structure_from_the_learned_potentials": {"cell_angstrom": [10.5, 10.5, 29.0], "elements": "O O Si Si Si O O O Si O O Si O O Si O Si O Si Si O O O O O Si O Si O O O O Si O Si Si O O Si O O O O Si O O O O O O Si O O Si O O O O O O Si O Si O Si Si O O O Si Si O O O O O O O Hf O O Hf O Hf O Hf Hf O Hf O Hf Hf O O Hf O O O Hf O O O O O O Hf O O Hf O O Hf O O Hf O Hf O Hf O Hf Hf Hf O Hf O Hf O O O Hf O O O O O O O O O Hf O O Hf O Dy Dy Ba Dy O O Ba O O O Ba O O Ba O O Dy", "tags": "111000111001100110111010000111100000001000100111101011110011111010111000221111211121221112211211222122211221112111112111122122111212121122111112111111111111111111", "positions_angstrom": [[4.987, 9.173, 10.518], [9.827, 1.036, 10.054], [0.703, 6.668, 10.92], [5.177, 0.056, 6.743], [10.236, 8.836, 7.129], [8.065, 0.122, 8.442], [6.313, 2.684, 12.248], [1.514, 1.929, 10.526], [7.109, 1.257, 12.159], [1.141, 4.42, 7.523], [4.697, 5.555, 5.562], [0.688, 4.469, 13.012], [0.212, 2.977, 12.425], [2.021, 5.082, 5.158], [1.091, 3.98, 5.956], [1.246, 8.007, 11.663], [6.635, 7.829, 16.706], [6.965, 6.523, 6.706], [9.172, 10.182, 9.513], [4.871, 5.204, 9.312], [1.19, 6.388, 9.371], [5.476, 10.496, 8.306], [8.021, 6.962, 9.036], [4.266, 1.364, 6.344], [8.49, 2.088, 6.713], [3.159, 6.142, 5.688], [2.283, 10.496, 5.372], [5.264, 0.12, 9.892], [1.195, 5.325, 11.703], [3.95, 1.141, 9.986], [5.042, 6.785, 9.522], [9.384, 10.019, 6.333], [2.674, 8.983, 5.886], [4.204, 9.258, 6.464], [2.622, 1.268, 6.356], [8.585, 3.684, 6.37], [8.774, 4.814, 7.55], [2.877, 6.382, 7.275], [2.342, 0.893, 9.577], [6.706, 0.15, 6.137], [2.934, 7.616, 5.004], [1.292, 8.655, 6.718], [0.495, 0.137, 12.258], [8.154, 0.487, 6.864], [1.854, 2.555, 5.778], [8.564, 9.169, 10.629], [3.274, 4.752, 9.241], [6.653, 0.437, 13.481], [5.815, 4.831, 13.419], [9.471, 7.399, 6.936], [6.461, 4.296, 11.998], [7.084, 4.106, 5.779], [5.491, 4.474, 10.645], [10.393, 1.546, 11.54], [6.882, 7.422, 11.343], [4.37, 7.114, 12.099], [10.009, 3.853, 5.523], [5.543, 4.683, 7.926], [2.795, 9.719, 12.99], [9.592, 6.807, 11.061], [8.269, 7.554, 10.513], [7.933, 4.845, 11.957], [1.719, 9.569, 11.805], [2.164, 1.002, 7.916], [5.273, 7.628, 10.927], [2.068, 5.464, 8.339], [2.082, 4.183, 13.844], [2.076, 9.93, 10.237], [10.271, 5.481, 13.905], [8.352, 6.4, 7.568], [6.032, 5.204, 6.452], [10.206, 9.215, 8.71], [9.261, 3.155, 22.351], [1.755, 10.016, 21.732], [9.806, 1.565, 20.31], [2.177, 3.125, 18.165], [7.7, 9.048, 16.973], [5.052, 9.087, 19.337], [3.198, 8.416, 22.181], [7.592, 8.685, 20.236], [7.476, 4.285, 20.34], [8.762, 8.445, 18.638], [9.84, 8.499, 23.996], [5.749, 3.517, 21.028], [1.786, 1.421, 23.657], [2.967, 1.379, 21.994], [3.526, 1.669, 18.657], [7.093, 6.969, 18.176], [9.432, 3.183, 16.09], [4.015, 3.198, 22.147], [8.572, 1.236, 22.146], [0.574, 10.387, 20.119], [1.608, 1.051, 15.593], [6.696, 4.572, 22.892], [5.927, 10.352, 20.922], [3.741, 4.434, 16.338], [9.652, 6.849, 22.11], [7.098, 7.562, 23.922], [5.823, 6.436, 22.971], [8.317, 3.302, 14.533], [9.766, 9.99, 21.856], [1.39, 3.371, 21.858], [1.867, 8.467, 23.811], [6.691, 1.906, 21.748], [4.69, 3.476, 19.106], [0.512, 6.742, 23.571], [1.609, 6.631, 21.872], [1.933, 1.582, 20.203], [8.635, 1.485, 18.445], [4.901, 5.554, 21.105], [1.778, 4.846, 23.88], [3.489, 8.375, 18.139], [7.686, 2.932, 17.373], [2.588, 9.058, 16.36], [2.469, 3.032, 15.564], [7.213, 0.696, 19.496], [8.606, 5.059, 22.112], [9.535, 1.142, 16.447], [0.8, 3.349, 19.828], [4.512, 1.217, 20.338], [0.979, 6.702, 19.821], [2.909, 4.992, 22.172], [0.398, 3.204, 23.552], [2.744, 7.981, 20.156], [8.268, 8.359, 22.517], [9.782, 1.239, 23.839], [5.867, 7.258, 19.989], [10.144, 5.021, 20.303], [6.92, 7.032, 15.328], [7.265, 10.152, 22.515], [3.486, 4.89, 18.289], [9.802, 5.03, 23.892], [10.42, 8.555, 16.063], [5.282, 8.207, 21.734], [7.295, 6.658, 21.489], [0.031, 8.451, 19.933], [3.828, 6.582, 23.232], [4.194, 10.34, 22.419], [4.53, 6.56, 18.585], [1.992, 6.602, 17.933], [0.833, 10.147, 16.796], [2.281, 4.917, 20.04], [9.916, 3.21, 18.356], [0.574, 10.089, 23.445], [9.84, 10.232, 18.409], [8.045, 5.421, 14.087], [3.476, 0.027, 14.87], [8.864, 9.974, 14.259], [0.26, 6.321, 16.265], [8.904, 5.219, 16.346], [0.76, 4.019, 16.042], [3.419, 3.115, 11.838], [5.066, 8.282, 16.673], [4.085, 1.317, 16.834], [6.517, 0.732, 10.713], [4.236, 6.57, 14.4], [3.685, 2.099, 14.237], [8.747, 1.357, 12.218], [5.995, 2.61, 15.269], [2.066, 10.216, 18.536], [9.829, 6.716, 18.329], [8.427, 4.946, 18.523]]}, "structure_after_r2SCAN": {"cell_angstrom": [10.5, 10.5, 29.0], "elements": "O O Si Si Si O O O Si O O Si O O Si O Si O Si Si O O O O O Si O Si O O O O Si O Si Si O O Si O O O O Si O O O O O O Si O O Si O O O O O O Si O Si O Si Si O O O Si Si O O O O O O O Hf O O Hf O Hf O Hf Hf O Hf O Hf Hf O O Hf O O O Hf O O O O O O Hf O O Hf O O Hf O O Hf O Hf O Hf O Hf Hf Hf O Hf O Hf O O O Hf O O O O O O O O O Hf O O Hf O Dy Dy Ba Dy O O Ba O O O Ba O O Ba O O Dy", "tags": "111000111001100110111010000111100000001000100111101011110011111010111000221111211121221112211211222122211221112111112111122122111212121122111112111111111111111111", "positions_angstrom": [[4.946, 9.097, 10.488], [9.763, 1.015, 10.06], [0.65, 6.572, 10.856], [5.177, 0.056, 6.743], [10.236, 8.836, 7.129], [8.065, 0.122, 8.442], [6.279, 2.557, 12.138], [1.491, 1.784, 10.534], [7.065, 1.124, 12.141], [1.141, 4.42, 7.523], [4.697, 5.555, 5.562], [0.7, 4.327, 12.854], [0.179, 2.808, 12.43], [2.021, 5.082, 5.158], [1.091, 3.98, 5.956], [1.244, 7.862, 11.629], [6.697, 7.635, 16.357], [6.965, 6.523, 6.706], [9.149, 10.15, 9.511], [4.849, 5.181, 9.283], [1.138, 6.398, 9.303], [5.476, 10.496, 8.306], [8.005, 6.948, 9.032], [4.266, 1.364, 6.344], [8.49, 2.088, 6.713], [3.159, 6.142, 5.688], [2.283, 10.496, 5.372], [5.242, 0.045, 9.884], [1.114, 5.146, 11.498], [3.915, 1.031, 9.992], [5.079, 6.751, 9.465], [9.384, 10.019, 6.333], [2.674, 8.983, 5.886], [4.204, 9.258, 6.464], [2.622, 1.268, 6.356], [8.585, 3.684, 6.37], [8.774, 4.814, 7.55], [2.877, 6.382, 7.275], [2.316, 0.788, 9.557], [6.706, 0.15, 6.137], [2.934, 7.616, 5.004], [1.292, 8.655, 6.718], [0.467, -0.047, 12.19], [8.154, 0.487, 6.864], [1.854, 2.555, 5.778], [8.55, 9.12, 10.619], [3.251, 4.751, 9.24], [6.488, 0.302, 13.419], [5.837, 4.738, 13.254], [9.471, 7.399, 6.936], [6.459, 4.155, 11.849], [7.084, 4.106, 5.779], [5.455, 4.368, 10.551], [10.35, 1.386, 11.556], [6.857, 7.391, 11.352], [4.3, 6.983, 11.979], [10.009, 3.853, 5.523], [5.543, 4.683, 7.926], [2.86, 9.586, 12.776], [9.548, 6.763, 11.082], [8.239, 7.512, 10.508], [7.925, 4.691, 11.708], [1.706, 9.43, 11.693], [2.164, 1.002, 7.916], [5.253, 7.563, 10.884], [2.068, 5.464, 8.339], [2.126, 4.134, 13.649], [2.026, 9.792, 10.118], [10.277, 5.367, 13.69], [8.352, 6.4, 7.568], [6.032, 5.204, 6.452], [10.206, 9.215, 8.71], [9.299, 2.706, 21.906], [1.793, 9.566, 21.288], [9.919, 1.158, 19.87], [2.259, 2.711, 17.668], [7.693, 8.883, 16.722], [5.103, 8.7, 18.936], [3.235, 7.966, 21.736], [7.666, 8.24, 19.825], [7.528, 3.797, 19.926], [8.848, 8.052, 18.236], [9.877, 8.05, 23.551], [5.808, 3.042, 20.63], [1.824, 0.971, 23.212], [3.004, 0.93, 21.55], [3.659, 1.296, 18.248], [7.155, 6.656, 17.715], [9.339, 2.771, 15.642], [4.053, 2.748, 21.702], [8.61, 0.787, 21.702], [0.645, 9.967, 19.674], [1.778, 0.738, 15.405], [6.734, 4.122, 22.447], [5.97, 9.925, 20.528], [3.772, 4.113, 15.989], [9.69, 6.4, 21.665], [7.136, 7.113, 23.478], [5.861, 5.986, 22.526], [8.192, 3.112, 14.165], [9.804, 9.541, 21.411], [1.428, 2.922, 21.413], [1.904, 8.018, 23.366], [6.715, 1.472, 21.442], [4.763, 3.071, 18.662], [0.55, 6.292, 23.126], [1.647, 6.182, 21.428], [2.025, 1.153, 19.735], [8.686, 1.051, 18.011], [4.936, 5.108, 20.648], [1.816, 4.397, 23.436], [3.528, 8.017, 17.73], [7.707, 2.524, 17.013], [2.636, 8.638, 15.908], [2.408, 2.756, 15.287], [7.368, 0.303, 19.237], [8.643, 4.61, 21.667], [9.515, 0.739, 15.965], [0.839, 2.891, 19.375], [4.614, 0.855, 19.945], [1.01, 6.268, 19.394], [2.947, 4.543, 21.727], [0.435, 2.754, 23.107], [2.802, 7.538, 19.733], [8.306, 7.909, 22.072], [9.819, 0.789, 23.394], [5.922, 6.852, 19.552], [10.185, 4.563, 19.866], [7.11, 7.016, 14.928], [7.303, 9.703, 22.07], [3.552, 4.529, 17.931], [9.84, 4.58, 23.447], [10.394, 8.15, 15.703], [5.32, 7.758, 21.289], [7.329, 6.205, 21.037], [0.091, 8.033, 19.506], [3.865, 6.133, 22.788], [4.231, 9.89, 21.974], [4.607, 6.188, 18.124], [2.034, 6.182, 17.518], [0.92, 9.726, 16.36], [2.309, 4.472, 19.605], [9.96, 2.772, 17.913], [0.611, 9.639, 23.0], [9.939, 9.841, 17.97], [8.047, 5.271, 13.843], [3.713, -0.223, 14.592], [8.635, 9.454, 14.006], [0.268, 5.949, 15.891], [8.868, 4.858, 15.996], [0.644, 3.621, 15.603], [3.429, 3.037, 11.682], [5.116, 8.001, 16.285], [4.393, 0.785, 16.566], [6.524, 0.601, 10.68], [4.079, 6.357, 14.229], [3.65, 1.88, 13.983], [8.706, 1.14, 12.246], [5.906, 2.533, 15.069], [2.128, 9.733, 18.118], [9.868, 6.291, 17.958], [8.497, 4.511, 18.142]]}, "notes_on_the_results": {"known_limit": "Where our DFT code holds a lanthanide's 4f shell in the core, it uses pslibrary's PAW files with an added f projector. That projector was set by agreement with VASP, so a repeat in VASP isn't wholly independent. "}, "run_times": ["melt and quench of 2 cells with the learned potential PET-MAD, 64 runs (162 atoms): 2,044 to 5,319 s each on 4 vCPUs (AMD EPYC, Intel Xeon).", "r²SCAN relaxation in our DFT code, 128 runs (162 atoms): 120 to 1,355 s each on 16 vCPUs (AMD EPYC, Intel Xeon).", "HSE06 single point in our DFT code, 4 runs (162 atoms): 487 to 841 s each on 16 vCPUs (AMD EPYC)."]}